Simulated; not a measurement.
{"formula": "Si3P4", "space_group": "P-43m", "property": "lattice thermal conductivity", "of": {"temperature_K": 600}, "method": {"name": "the phonons' Boltzmann equation with three-phonon, four-phonon and isotope scattering, and wave-like tunnelling between branches, on forces from r²SCAN", "program": "The DFT code, phono3py 4.13 and FourPhonon 1.3, with our own scripts for the force constants", "known_error": "In our test of r²SCAN near 300 K on 44 crystals that are bonded in three dimensions, it lay typically 13% above single crystals' measured values and 50% above polycrystals', and one in ten was off by a factor of 2."}, "notes": ["The conductivity is a mean over directions, for the perfect lattice as it is at 0 K, whether or not that survives to this temperature.", "The force constants were fitted to the forces in 84 randomly displaced supercells, with Born charges found by perturbation theory with r²SCAN.", "The strongest bonds set the cubic forces' share, which says little of a loosely held atom.", "The carriers' medians are weighted by the heat that each mode carries, and that of the free path needn't be the product of the other two. These medians follow whichever modes still carry the heat, so more scattering can raise them.", "Branches are counted from the lowest at each wavevector.", "The phonons' mesh has 1,331 wavevectors, and a listed mode's share of the heat is that of all its equivalent wavevectors together. The modes nearest Γ also stand for the longer waves that the mesh misses, so their shares, and those of the lowest frequencies, depend on the mesh.", "Tunnelling between branches is in the conductivity, and is left out of the shares of the heat and of the medians.", "The grains' walls are taken to scatter every phonon.", "Wavevectors q are in the reciprocal axes of the conventional cell."], "values": {"conductivity_W_per_m_K": 17, "isotopically_pure_conductivity_W_per_m_K": 17, "conductivity_in_100_nm_grains_W_per_m_K": 11, "frequency_below_which_heat_is_carried_in_100_nm_grains_cm-1": {"50%": 121, "90%": 226}, "percent_of_heat_by_the_lowest_three_branches_in_100_nm_grains": 64, "lattice_thermal_diffusivity_mm2_per_s": 8.3, "isochoric_heat_capacity_MJ_per_m3_K": 2.09, "heat_carriers": {"median_free_path_nm": 51, "median_speed_km_per_s": 3.7, "median_lifetime_ps": 12, "percent_of_heat_capacity_that_carries_half_the_heat": 2.4}, "frequency_below_which_heat_is_carried_cm-1": {"50%": 105, "90%": 208}, "percent_of_heat_by_frequency_cm-1": {"0 to 50": 17, "50 to 100": 32, "100 to 150": 26, "150 to 200": 13, "200 to 250": 7, "250 to 300": 1, "over 300": 4}, "percent_of_heat_by_branch": {"1": 25, "2": 23, "3": 26, "4": 2, "5": 2, "6": 4, "7 to 21": 18}, "modes_that_carry_the_most_heat": [{"branch": 3, "at": "q = (1/11, 0, 0)", "equivalent_wavevectors": 6, "frequency_cm-1": 42, "speed_km_per_s": 7.0, "lifetime_ps": 79, "percent_of_heat": 6.0}, {"branch": 3, "at": "q = (2/11, 1/11, 0)", "equivalent_wavevectors": 24, "frequency_cm-1": 96, "speed_km_per_s": 6.2, "lifetime_ps": 21, "percent_of_heat": 3.5}, {"branch": 1, "at": "q = (1/11, 1/11, 0)", "equivalent_wavevectors": 12, "frequency_cm-1": 33, "speed_km_per_s": 3.9, "lifetime_ps": 84, "percent_of_heat": 3.3}, {"branch": 3, "at": "q = (1/11, 1/11, 0)", "equivalent_wavevectors": 12, "frequency_cm-1": 65, "speed_km_per_s": 7.2, "lifetime_ps": 18, "percent_of_heat": 2.5}, {"branch": 1, "at": "q = (1/11, 0, 0)", "equivalent_wavevectors": 6, "frequency_cm-1": 31, "speed_km_per_s": 5.1, "lifetime_ps": 58, "percent_of_heat": 2.3}, {"branch": 2, "at": "q = (1/11, 0, 0)", "equivalent_wavevectors": 6, "frequency_cm-1": 31, "speed_km_per_s": 5.1, "lifetime_ps": 58, "percent_of_heat": 2.3}, {"branch": 1, "at": "q = (2/11, 1/11, 0)", "equivalent_wavevectors": 24, "frequency_cm-1": 57, "speed_km_per_s": 4.6, "lifetime_ps": 23, "percent_of_heat": 2.0}, {"branch": 3, "at": "q = (2/11, 1/11, 1/11)", "equivalent_wavevectors": 24, "frequency_cm-1": 109, "speed_km_per_s": 6.4, "lifetime_ps": 12, "percent_of_heat": 1.9}], "heat_capacity_weighted_anharmonic_linewidth_percent_of_frequency": 0.85, "cubic_forces_at_classical_thermal_displacements_percent_of_harmonic": 22, "four_phonon_percent_of_heat_carrying_phonons_scattering": 9, "tunnelling_percent_of_conductivity": 1}, "structure": {"cell": {"a": 5.083}, "sites": [["Si", "3c", 0, 0.5, 0.5], ["P", "4e", 0.2274, 0.2274, 0.2274]], "relaxed_in": "r²SCAN", "starting_structure": "a calculated one from the Alexandria database"}, "ground_state": {"method": "r²SCAN", "program": "dft", "energy_above_hull_meV_per_atom": 31, "magnetic_order": "none"}, "notes_on_the_results": {"notes": ["The conductivity would be 11% higher without four-phonon scattering, and 1% lower in the relaxation-time approximation.", "Our own correction for the longest sound waves, which phono3py's mesh samples poorly, gives 9% of the conductivity.", "By the fitted force constants, the lowest optical mode at Γ is 162 cm⁻¹, with 55% of its kinetic energy on P and 45% on Si; and the lowest mode of the waves that double the cell, at R, is 79 cm⁻¹, with 59% of its kinetic energy on P and 41% on Si. A mode can be low because its atoms are heavy, so these shares needn't show which atom is held most loosely.", "A separate calculation of its harmonic spectrum, by frozen waves, found no imaginary mode at its own wavevectors.", "The remaining notes are on the crystal's structure and ground state.", "At its size, the gap in r²SCAN is typically 20 to 40% too narrow, by our tests, and can be under half the real one."]}, "run_times": {"this_property": ["Drawing of randomly displaced supercells: 1 s on 4 vCPUs (AMD EPYC).", "r²SCAN single point, 72 runs: from 8 s (21 atoms, 18 k-points) to 19 s (35 atoms, 12 k-points) on 4 vCPUs (AMD EPYC), summing to 16 min.", "r²SCAN single point, 16 runs: from 6 s to 11 s (both of those: 35 atoms, 16 k-points) on 16 vCPUs (AMD EPYC), summing to 2.0 min.", "r²SCAN DFPT permittivity and Born charges with their ground state (7 atoms, 500 k-points, 14×14×14 k-mesh for the density and further k-points of its own for the field's response): 37 s on 4 vCPUs (Intel Xeon 6975P-C).", "phono3py and FourPhonon, phonon Boltzmann transport with three-phonon scattering and randomly sampled four-phonon processes, after a fit of force constants to given forces (7 atoms, 1,331 three-phonon q-points): 1.8 min on 16 vCPUs (AMD EPYC).", "Together these used 2.2 vCPU-hours."]}}